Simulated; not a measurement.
{"formula": "C22H22MnN8O6S2", "space_group": "P-1", "property": "magnetic ground state among collinear orders", "method": {"name": "r²SCAN+rVV10", "program": "dft", "known_error": "On insulators without a U in our tests, it told rightly whether a magnet has a net moment or is an antiferromagnet in 124 of 135, missed measured ordered moments by 0.4 μB on average, and gave an order to 9 of 22 that really have none. Its competing phases and elements may have used any of our builds. Put on one zero, their energies agreed within 0.13 meV per atom in nine of ten, but about one magnetic run in fifty ended in another state."}, "notes": ["The moments are spins alone, and a site's is that within a sphere whose radius is about 0.4 of its atom's shortest bond.", "Without a U, the gap in r²SCAN+rVV10 of a compound with moments on an open d shell can be several times too narrow."], "caution": "Some of these results are doubtful; see the notes after them.", "values": {"magnetic_order": "ferromagnetic", "kind_of_order_is_decided_in_this_method": false, "net_moment_μB_per_formula_unit": 5.0, "magnetisation_T": 0.092, "site_moments_μB": {"Mn": 4.24}}, "structure": {"cell": {"a": 7.876, "b": 9.708, "c": 9.922, "alpha": 59.76, "beta": 85.48, "gamma": 75.18}, "sites": [["Mn", "1a", 0, 0, 0], ["C", "2i", 0.1416, 0.9438, 0.7111], ["C", "2i", 0.1656, 0.1766, 0.674], ["C", "2i", 0.1808, 0.2572, 0.0122], ["C", "2i", 0.1902, 0.0276, 0.5611], ["C", "2i", 0.2466, 0.6105, 0.621], ["C", "2i", 0.2595, 0.5973, 0.4892], ["C", "2i", 0.3381, 0.0087, 0.1537], ["C", "2i", 0.3959, 0.555, 0.7208], ["C", "2i", 0.4166, 0.1093, 0.1717], ["C", "2i", 0.4233, 0.5293, 0.4493], ["C", "2i", 0.4438, 0.5154, 0.3123], ["O", "2i", 0.1426, 0.4781, 0.2667], ["O", "2i", 0.1801, 0.7563, 0.1386], ["O", "2i", 0.3293, 0.5699, 0.0463], ["N", "2i", 0.1264, 0.0381, 0.7804], ["N", "2i", 0.1905, 0.1023, 0.0536], ["N", "2i", 0.2054, 0.1748, 0.5401], ["N", "2i", 0.315, 0.2659, 0.0812], ["H", "2i", 0.0816, 0.3639, 0.9326], ["H", "2i", 0.1181, 0.8227, 0.7747], ["H", "2i", 0.1644, 0.2796, 0.6889], ["H", "2i", 0.1196, 0.6618, 0.6497], ["H", "2i", 0.1435, 0.6401, 0.4139], ["H", "2i", 0.2175, 0.2757, 0.436], ["H", "2i", 0.2141, 0.9971, 0.4696], ["H", "2i", 0.3351, 0.3718, 0.0685], ["H", "2i", 0.3778, 0.877, 0.2038], ["H", "2i", 0.3855, 0.5666, 0.8242], ["H", "2i", 0.466, 0.9145, 0.7633], ["S", "2i", 0.2606, 0.5852, 0.1802]], "relaxed_in": "r²SCAN+rVV10", "starting_structure": "a measured one from the Crystallography Open Database"}, "ground_state": {"method": "r²SCAN+rVV10", "program": "dft", "energy_above_hull_meV_per_atom": 211}, "notes_on_the_results": {"notes": ["The magnetic order is undecided, since the lowest states are too close to rank with confidence. One of them has opposed spins and no net moment, and the values are for another. The spins lie 7.9 Å or more apart and hardly couple, so they would be paramagnetic at all but the lowest temperatures.", "This is the lowest state found from eight collinear starts. With the full k-points, and relaxed only where that promised a gain, the best other state, in which the share of Mn–Mn pairs that are opposed is none at 7.88 Å, all at 9.71 Å and all at 9.78 Å, lies within 0.1 meV per Mn of it.", "Other spin states of Mn were relaxed from the one that is given, of a net 5 μB per Mn, with any net moment held. They kept its symmetry, so another distortion could lower them. The state of 3 μB lies 932 meV per Mn higher, and has no gap, so it may well need such a distortion. Holding a net 1 μB per Mn in place of 5 costs 1.9 eV with no atom moved, so that wasn't relaxed."]}}